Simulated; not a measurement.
{"formula": "In7GaP8", "space_group": "F-43m", "property": "vacancy", "of": {"defect": "Ga vacancy", "ends_as": "P on Ga's site beside a vacancy of P", "charge": 0}, "method": {"name": "r²SCAN+rVV10 supercell, relaxed in a fixed cell", "program": "dft", "known_error": "In 25 pure metals the vacancy's energy was 0.3 eV from the measured one on average and up to 1.1 eV off, and five vacancies other than O's in compounds with a gap were 0.2 to 1.1 eV too low; no alloy or metallic compound was checked, and of magnetic compounds only two oxides, whose O vacancies were 0.3 and 0.9 eV too high."}, "notes": ["It is in a supercell of 64 atoms that repeats every 11.7 Å.", "In the compound the chemical potential of Ga is at most its element's, and wherever it is lower, the vacancy costs less by as much.", "Only the neutral defect was calculated, though in a crystal with a gap a charged one may cost less."], "caution": "Some of these results are doubtful; see the notes after them.", "structure": {"cell": {"a": 11.661}, "sites": [["In", "4a", 0, 0, 0], ["In", "24g", 0.0004, 0.25, 0.25], ["Ga", "4b", 0.5, 0.5, 0.5], ["P", "16e", 0.3804, 0.3804, 0.3804], ["P", "16e", 0.875, 0.875, 0.875]], "relaxed_in": "r²SCAN+rVV10", "starting_structure": "an ordered model of a disordered alloy, made by putting other elements into a structure from the Materials Project or the Crystallography Open Database and relaxing it with the learned potential PET-OMat"}, "values": {"formation_energy_with_its_atom_put_in_its_element_eV": 4.09, "the_same_with_no_atom_moved_eV": 4.92, "element_as": "α-Ga (space group Cmce)", "change_of_net_moment_muB": 0.9}, "ground_state": {"method": "r²SCAN+rVV10", "program": "dft", "energy_above_hull_meV_per_atom": 14, "magnetic_order": "none"}, "notes_on_the_results": {"notes": ["The energy with no atom moved is rough, since it adds the gain by relaxing as found on the relaxation's coarser k-points.", "Relaxing moves the nearest atoms: 4 P by 0.10 to 2.34 Å inwards. One P atom moves into the empty site and leaves its own, so the defect is an antisite beside a vacancy of P. The distances that shorten by 0.4 Å or more, to under 3.6 Å, are 3 P–P from 3.94 to 2.29 Å and 2 In–In from 4.12 to 3.31 Å.", "The crystal's gap in r²SCAN+rVV10 is 1.02 eV, and the vacancy leaves 1.0 electrons in levels about 0.1 eV under the conduction band. In so small a cell, the vacancy's energy can lie 0.5 eV from a lone one's.", "The final run's finer k-points raised the vacancy's energy by 0.16 eV, which is included. A learned potential (PET-OMat) gave DFT its first guess, and found no other low minimum by pushing the atoms around this vacancy. Two further starting structures for DFT had a new bond between two of the vacancy's anions, or one anion moved into the empty site. One of the second kind gave the lowest form. Such a search can miss a still lower form. Also relaxed: the same site from its first guess, 0.69 eV higher (its largest move is P's 0.08 Å).", "The remaining notes are on the crystal's structure and ground state.", "At its size, the gap in r²SCAN+rVV10 is typically 20 to 40% too narrow, by our tests, and can be under half the real one."]}, "run_times": {"this_property": ["The learned potential PET-OMat, relaxations of a supercell with a vacancy (63 atoms, 1 defect position): 24 s on 16 vCPUs (AMD EPYC).", "r²SCAN+rVV10 relaxation in a fixed cell, 5 runs (63 atoms, 4 k-points): from 11 s (4 steps) to 43 s (spin-polarised, 4 steps) on 16 vCPUs, summing to 2.4 min.", "r²SCAN+rVV10 relaxation in a fixed cell, 2 runs (4 k-points): 92 s (64 atoms, 6 steps) and 3.2 min (63 atoms, 10 steps) on 4 vCPUs (Intel Xeon).", "r²SCAN+rVV10 single point, 7 runs (63 atoms, spin-polarised): from 17 s (4 k-points) to 8.1 min (3×3×3 k-mesh) on 16 vCPUs, summing to 11 min.", "r²SCAN+rVV10 single point, 7 runs: from 8 s (16 atoms, 16 k-points) to 3.9 min (63 atoms, 4 k-points, spin-polarised) on 4 vCPUs, summing to 13 min.", "Together these used 4.8 vCPU-hours.", "Its runs, timed or not, include those on the perfect crystal, but not any shared ones behind its element's energy."]}}